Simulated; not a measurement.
{"formula": "Fe7Co", "space_group": "C2/m", "property": "orbital make-up of the electronic states", "method": {"name": "r²SCAN, with Löwdin's projections of the states", "program": "our DFT code", "known_error": "In our tests on 61 crystals, our DFT code and VASP agreed within 0.05 eV on a centre and 1 point on a share nine times in ten, but another choice of orbitals often changes a share by 10 to 60% of itself, and typically moves a centre by 0.1 eV, or by 0.3 for an early metal's d and 0.7 for a metal's p."}, "notes": ["Our DFT code projects the states on free atoms' orbitals, made orthogonal by Löwdin's method, and our own script averages over energy, so counts and shares are approximate.", "A shell's centre is the mean energy of the middle 80% of its filled states, over all its element's atoms, and its marks are the means around their 10% and 90% points. Its count includes its share of the bonds, so a formally empty shell has one too.", "Energies are from the Fermi level, and states are counted down to −12 eV. A shell may have gaps between its marks, so its centre is a mean and needn't be a level. Weight in a distant band can pull a mark far out, and the centre too.", "Densities of states are of both spins, and are converged to about 5%, except beside narrow peaks and in dips. Those at the Fermi level are averaged over about 0.1 eV, so beside a steep edge they take in its tail.", "The rest of the states lies in shells that aren't named, such as most elements' outer s, or in no orbital, as between the atoms. Most metals' empty p shells aren't projected on, so their neighbours' counts and shares take in part of that weight.", "The remaining notes are on the crystal's structure and ground state.", "r²SCAN puts the magnetic metals Cr, Fe and Co too low in energy beside many of their compounds, so one that has been made can seem unstable, most of all where that element is among its competing phases.", "r²SCAN can give a metal moments that are too large, or that the real one lacks, and can choose the wrong order."], "structure": {"cell": {"a": 8.582, "b": 4.017, "c": 5.716, "beta": 109.66}, "sites": [["Fe", "2a", 0, 0, 0], ["Fe", "4i", 0.2452, 0, 0.3746], ["Fe", "4i", 0.2484, 0, 0.8719], ["Fe", "4i", 0.5008, 0, 0.7469], ["Co", "2c", 0, 0, 0.5]], "relaxed_in": "r²SCAN", "starting_structure": "a calculated one from the Alexandria database"}, "values": {"filled_shells": {"Fe 3d": {"electrons_per_atom": 6.8, "centre_eV": -2.39, "lower_mark_eV": -4.5, "upper_mark_eV": -0.7}, "Co 3d": {"electrons_per_atom": 7.8, "centre_eV": -2.53, "lower_mark_eV": -4.5, "upper_mark_eV": -1.1}}, "states_at_the_fermi_level_per_eV_per_atom": 0.63, "mean_states_per_eV_per_atom_in_ranges_from_the_fermi_level": {"−1.5 to 0 eV": 1.38, "−0.3 to 0 eV": 0.7, "0 to 0.3 eV": 0.45, "0 to 1.5 eV": 0.49}, "shares_at_the_fermi_level_percent": {"Fe 3d": 83, "Co 3d": 5, "the rest": 12}, "states_at_the_fermi_level_per_eV_per_atom_of_its_element": {"Fe 3d": 0.6, "Co 3d": 0.27}}, "ground_state": {"method": "r²SCAN", "program": "our DFT code", "energy_above_hull_meV_per_atom": 5, "magnetic_order": "ferromagnetic"}, "notes_on_the_results": {"notes": ["Within 1.5 eV of the Fermi level the density of states, per eV and atom and averaged over about 0.1 eV, is highest (2.05) at the lower end of that range. Within 1.5 eV of the Fermi level it is lowest (0.32) at +0.45 eV."]}, "run_times": {"this_property": ["Our DFT code, r²SCAN single point with density of states (8 atoms, 700 k-points, 3,888-point k-mesh for the density of states, spin-polarised): 87 s on 16 vCPUs (AMD EPYC)."]}}